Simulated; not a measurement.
{"series": "Core levels after adsorption of compounds of Zr on bare Si(100), with buckled dimers (p(2×2))", "what_changes": "the ligands", "about": "These values are gathered from the members' own records, and the series may have further members that aren't given here. A pair of members is compared in the methods that have both. The methods disagree on it if two put it in opposite orders, each by more than any stated margin, and it's otherwise too close to tell if one is within that margin. Signs are counted likewise. A percentage is null where the mean size is within the margin. Agreement between methods doesn't show that they're right.", "quantities": [{"quantity": "Zr 3d5/2 binding energy from the clean face's vacuum level, in eV", "methods_and_checks": ["Plane-wave PAW DFT in VASP 6.6.1, as the difference of total energies with and without a core hole, corrected on a surface for the hole's periodic images. Each functional takes the same structure, which r²SCAN+rVV10 in our DFT code relaxed, mostly from a learned potential's proposal. Each element's binding energies are tied to one measured line, so the functionals' agreement on their size shows little, and it's their changes between members that test them. The runs have a frozen core, and on our test molecules r²SCAN's 2p shifts of Al, Si, P and S were on average 6 to 7% larger than all-electron PySCF's, by up to 0.6 eV, and some metals' were off by as large a share or more. A small shift whose initial- and final-state parts nearly cancel can be off by a larger one. A member with unlike atoms of an element gives the sort that its note names. Unless the quantity names an element, that atom can be of another element from one member to the next, as the one that binds comes first. Outside metals each face has its own zero, its vacuum level, so a change of binding energy between faces includes that of their potentials, and spectra wouldn't show it as it stands. Members can differ in their site and coverage, and their own records have the known errors."], "members": [{"member": "ZrCl4", "note": "3d5/2 of Zr in ZrCl4, bonded to 4 Cl, and to 2 Si of the surface; its own record has a doubt; its sort is unchecked against measurements. Its energy was slow to settle, probably as electrons drifted into a level that the hole pulls down, so every functional's value may include some or all of that transfer.", "r²SCAN": 185.88, "HSE06": 185.76, "PBEsol": 185.56}, {"member": "Zr(NMe2)4", "note": "3d5/2 of Zr in Zr(NMe2)4, bonded to 4 N, and to 2 Si of the surface; its own record has a doubt; its sort is unchecked against measurements. Its energy was slow to settle, probably as electrons drifted into a level that the hole pulls down, so every functional's value may include some or all of that transfer.", "HSE06": 185.71, "PBEsol": 185.31}, {"member": "ZrCp(NMe2)3", "note": "3d5/2 of Zr in ZrCp(NMe2)3, bonded to 3 N and 5 C, and to Si of the surface; its own record has a doubt; its sort is unchecked against measurements. Its energy was slow to settle, probably as electrons drifted into a level that the hole pulls down, so every functional's value may include some or all of that transfer.", "HSE06": 186.25, "PBEsol": 185.95}, {"member": "Zr(NEtMe)4", "note": "3d5/2 of Zr in Zr(NEtMe)4, bonded to 4 N, and to 2 Si of the surface; its own record has a doubt; its sort is unchecked against measurements. Its energy was slow to settle, probably as electrons drifted into a level that the hole pulls down, so every functional's value may include some or all of that transfer.", "HSE06": 185.89, "PBEsol": 185.53}]}, {"quantity": "shift of the named atom's line from the free molecule's, in eV", "methods_and_checks": ["Plane-wave PAW DFT in VASP 6.6.1, as the difference of total energies with and without a core hole, corrected on a surface for the hole's periodic images. Each functional takes the same structure, which r²SCAN+rVV10 in our DFT code relaxed, mostly from a learned potential's proposal. Each element's binding energies are tied to one measured line, so the functionals' agreement on their size shows little, and it's their changes between members that test them. The runs have a frozen core, and on our test molecules r²SCAN's 2p shifts of Al, Si, P and S were on average 6 to 7% larger than all-electron PySCF's, by up to 0.6 eV, and some metals' were off by as large a share or more. A small shift whose initial- and final-state parts nearly cancel can be off by a larger one. A member with unlike atoms of an element gives the sort that its note names. Unless the quantity names an element, that atom can be of another element from one member to the next, as the one that binds comes first. Outside metals each face has its own zero, its vacuum level, so a change of binding energy between faces includes that of their potentials, and spectra wouldn't show it as it stands. Members can differ in their site and coverage, and their own records have the known errors."], "members": [{"member": "ZrCl4", "note": "3d5/2 of Zr in ZrCl4, bonded to 4 Cl, and to 2 Si of the surface; counted from free ZrCl4's Zr bonded to 4 Cl; its own record has a doubt; its sort is unchecked against measurements. Its energy was slow to settle, probably as electrons drifted into a level that the hole pulls down, so every functional's value may include some or all of that transfer.", "r²SCAN": -3.47, "HSE06": -3.59, "PBEsol": -3.4}, {"member": "Zr(NMe2)4", "note": "3d5/2 of Zr in Zr(NMe2)4, bonded to 4 N, and to 2 Si of the surface; counted from free Zr(NMe2)4's Zr bonded to 4 N; its own record has a doubt; its sort is unchecked against measurements. Its energy was slow to settle, probably as electrons drifted into a level that the hole pulls down, so every functional's value may include some or all of that transfer.", "HSE06": 0.49, "PBEsol": 0.38}, {"member": "ZrCp(NMe2)3", "note": "3d5/2 of Zr in ZrCp(NMe2)3, bonded to 3 N and 5 C, and to Si of the surface; counted from free ZrCp(NMe2)3's Zr bonded to 3 N and 5 C; its own record has a doubt; its sort is unchecked against measurements. Its energy was slow to settle, probably as electrons drifted into a level that the hole pulls down, so every functional's value may include some or all of that transfer.", "PBEsol": 0.76}, {"member": "Zr(NEtMe)4", "note": "3d5/2 of Zr in Zr(NEtMe)4, bonded to 4 N, and to 2 Si of the surface; counted from free Zr(NEtMe)4's Zr bonded to 4 N; its own record has a doubt; its sort is unchecked against measurements. Its energy was slow to settle, probably as electrons drifted into a level that the hole pulls down, so every functional's value may include some or all of that transfer.", "HSE06": 0.74, "PBEsol": 0.66}]}, {"quantity": "shift from the substrate's own line, of a surface atom that the species has changed, in eV", "methods_and_checks": ["Plane-wave PAW DFT in VASP 6.6.1, as the difference of total energies with and without a core hole, corrected on a surface for the hole's periodic images. Each functional takes the same structure, which r²SCAN+rVV10 in our DFT code relaxed, mostly from a learned potential's proposal. Each element's binding energies are tied to one measured line, so the functionals' agreement on their size shows little, and it's their changes between members that test them. The runs have a frozen core, and on our test molecules r²SCAN's 2p shifts of Al, Si, P and S were on average 6 to 7% larger than all-electron PySCF's, by up to 0.6 eV, and some metals' were off by as large a share or more. A small shift whose initial- and final-state parts nearly cancel can be off by a larger one. A member with unlike atoms of an element gives the sort that its note names. Unless the quantity names an element, that atom can be of another element from one member to the next, as the one that binds comes first. Outside metals each face has its own zero, its vacuum level, so a change of binding energy between faces includes that of their potentials, and spectra wouldn't show it as it stands. Members can differ in their site and coverage, and their own records have the known errors."], "members": [{"member": "ZrCl4", "note": "2p3/2 of surface Si bonded to 3 Si, and to Cl of the species; its own record has a doubt; its sort is unchecked against measurements", "r²SCAN": 1.02, "HSE06": 1.08, "PBEsol": 0.9}, {"member": "Zr(NMe2)4", "note": "2p3/2 of surface Si bonded to 3 Si, and to N of the species; its sort is unchecked against measurements", "r²SCAN": 0.49, "PBEsol": 0.43}, {"member": "ZrCp(NMe2)3", "note": "2p3/2 of surface Si bonded to 3 Si, and to N of the species; its own record has a doubt; its sort is unchecked against measurements", "r²SCAN": 0.47, "HSE06": 0.48, "PBEsol": 0.41}, {"member": "Zr(NEtMe)4", "note": "2p3/2 of surface Si bonded to 3 Si, and to N of the species; its own record has a doubt; its sort is unchecked against measurements", "r²SCAN": 0.44, "HSE06": 0.46, "PBEsol": 0.4}]}, {"quantity": "N 1s binding energy from the clean face's vacuum level, in eV", "methods_and_checks": ["Plane-wave PAW DFT in VASP 6.6.1, as the difference of total energies with and without a core hole, corrected on a surface for the hole's periodic images. Each functional takes the same structure, which r²SCAN+rVV10 in our DFT code relaxed, mostly from a learned potential's proposal. Each element's binding energies are tied to one measured line, so the functionals' agreement on their size shows little, and it's their changes between members that test them. The runs have a frozen core, and on our test molecules r²SCAN's 2p shifts of Al, Si, P and S were on average 6 to 7% larger than all-electron PySCF's, by up to 0.6 eV, and some metals' were off by as large a share or more. A small shift whose initial- and final-state parts nearly cancel can be off by a larger one. A member with unlike atoms of an element gives the sort that its note names. Unless the quantity names an element, that atom can be of another element from one member to the next, as the one that binds comes first. Outside metals each face has its own zero, its vacuum level, so a change of binding energy between faces includes that of their potentials, and spectra wouldn't show it as it stands. Members can differ in their site and coverage, and their own records have the known errors."], "members": [{"member": "Zr(NMe2)4", "note": "1s of N in Zr(NMe2)4, bonded to 2 C and Zr, and to Si of the surface; its sort is unchecked against measurements", "r²SCAN": 404.25, "HSE06": 404.29, "PBEsol": 404.29}, {"member": "ZrCp(NMe2)3", "note": "1s of N in ZrCp(NMe2)3, bonded to 2 C and Zr, and to Si of the surface; its own record has a doubt; its sort is unchecked against measurements", "r²SCAN": 404.34, "HSE06": 404.4, "PBEsol": 404.39}, {"member": "Zr(NEtMe)4", "note": "1s of N in Zr(NEtMe)4, bonded to 2 C and Zr, and to Si of the surface; its own record has a doubt; its sort is unchecked against measurements", "r²SCAN": 404.13, "HSE06": 404.16, "PBEsol": 404.19}], "agreement": {"margin": 0.1, "all methods": {"on_each_member's_sign": {"agree": 3, "disagree": 0}, "on_each_pair's_order": {"agree": 1, "disagree": 0, "too_close_to_tell": 2}}, "HSE06 against r²SCAN": {"on_each_member's_sign": {"agree": 3, "disagree": 0}, "on_each_pair's_order": {"agree": 2, "disagree": 0, "too_close_to_tell": 1}, "mean_difference": 0.0433, "mean_absolute_difference_as_percent_of_the_mean_size": 0.0, "mean_absolute_difference_in_changes_between_members_as_percent_of_their_mean_size": 14.3}, "PBEsol against r²SCAN": {"on_each_member's_sign": {"agree": 3, "disagree": 0}, "on_each_pair's_order": {"agree": 1, "disagree": 0, "too_close_to_tell": 2}, "mean_difference": 0.05, "mean_absolute_difference_as_percent_of_the_mean_size": 0.0, "mean_absolute_difference_in_changes_between_members_as_percent_of_their_mean_size": 9.5}}}, {"quantity": "C 1s binding energy from the clean face's vacuum level, in eV", "methods_and_checks": ["Plane-wave PAW DFT in VASP 6.6.1, as the difference of total energies with and without a core hole, corrected on a surface for the hole's periodic images. Each functional takes the same structure, which r²SCAN+rVV10 in our DFT code relaxed, mostly from a learned potential's proposal. Each element's binding energies are tied to one measured line, so the functionals' agreement on their size shows little, and it's their changes between members that test them. The runs have a frozen core, and on our test molecules r²SCAN's 2p shifts of Al, Si, P and S were on average 6 to 7% larger than all-electron PySCF's, by up to 0.6 eV, and some metals' were off by as large a share or more. A small shift whose initial- and final-state parts nearly cancel can be off by a larger one. A member with unlike atoms of an element gives the sort that its note names. Unless the quantity names an element, that atom can be of another element from one member to the next, as the one that binds comes first. Outside metals each face has its own zero, its vacuum level, so a change of binding energy between faces includes that of their potentials, and spectra wouldn't show it as it stands. Members can differ in their site and coverage, and their own records have the known errors."], "members": [{"member": "Zr(NMe2)4", "note": "1s of C in Zr(NMe2)4, bonded to 3 H and N; its sort is unchecked against measurements", "r²SCAN": 290.97, "HSE06": 290.94, "PBEsol": 290.88}, {"member": "ZrCp(NMe2)3", "note": "1s of C in ZrCp(NMe2)3, bonded to 3 H and N; its own record has a doubt; its sort is unchecked against measurements", "r²SCAN": 291.27, "HSE06": 291.26, "PBEsol": 291.17}, {"member": "Zr(NEtMe)4", "note": "1s of C in Zr(NEtMe)4, bonded to 2 H, N and C; the mean of 2 at 290.61 and 2 at 290.89 in r²SCAN; its own record has a doubt; its sort is unchecked against measurements", "r²SCAN": 290.75, "HSE06": 290.75, "PBEsol": 290.69}], "agreement": {"margin": 0.1, "all methods": {"on_each_member's_sign": {"agree": 3, "disagree": 0}, "on_each_pair's_order": {"agree": 3, "disagree": 0}}, "HSE06 against r²SCAN": {"on_each_member's_sign": {"agree": 3, "disagree": 0}, "on_each_pair's_order": {"agree": 3, "disagree": 0}, "mean_difference": -0.0133, "mean_absolute_difference_as_percent_of_the_mean_size": 0.0, "mean_absolute_difference_in_changes_between_members_as_percent_of_their_mean_size": 5.8}, "PBEsol against r²SCAN": {"on_each_member's_sign": {"agree": 3, "disagree": 0}, "on_each_pair's_order": {"agree": 3, "disagree": 0}, "mean_difference": -0.0833, "mean_absolute_difference_as_percent_of_the_mean_size": 0.0, "mean_absolute_difference_in_changes_between_members_as_percent_of_their_mean_size": 7.7}}}]}